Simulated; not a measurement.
{"formula": "BiPO4", "space_group": "P2_1/c", "property": "point defect", "of": {"defect": "C on O's site", "site": ["O", "4e", 0.3542, 0.6014, 0.0376]}, "method": {"name": "r²SCAN supercell at one k-point, searched from several starting structures in PBEsol, relaxed in VASP, given its energies by single points in our DFT code, corrected for its size, and set against HSE06's band edges", "program": "VASP 6.6.1 for the supercells' structures, with our DFT code for their energies, our DFT code for the band edges and the permittivity, and pydefect 0.10.1 for the correction", "known_error": "Twenty-four acceptors' levels were 0.26 eV from measured ones on average, and mostly too deep; formation energies were 0.5 eV off for Schottky and Frenkel pairs, nearly all in halides, and a like calculation of neutral oxygen vacancies was 0.8 eV off. All those tests but the oxygen vacancies' had VASP's energies for the supercells, and not our DFT code's. The cells weren't relaxed again in our DFT code, which would usually change the energies only slightly. A capture's relaxation and emission peak are more sensitive to that."}, "notes": ["The remaining notes are on the crystal's structure and ground state.", "With spin–orbit coupling a gap in r²SCAN is usually too narrow, so it needn't be nearer the real one than the gap without."], "caution": "Some of these results are doubtful; see the notes after them.", "values": {"host_band_gap_eV": 5.33, "stable_charges": [4, 0, -1, -2], "further_charges_may_be_stable": true, "transition_levels": [{"charges": "+4/0", "above_valence_band_eV": 2.65, "below_conduction_band_eV": 2.68}, {"charges": "0/-1", "above_valence_band_eV": 2.78, "below_conduction_band_eV": 2.55}, {"charges": "-1/-2", "above_valence_band_eV": 2.8, "below_conduction_band_eV": 2.53}], "formation_energy_with_fermi_level_at_valence_band_top_eV": {"+4": -6.48, "+3": -3.18, "+2": null, "+1": 1.67, "0": 4.12, "-1": 6.89, "-2": 9.69}, "formation_energy_with_fermi_level_in_mid_gap_eV": 4.12, "growth_for_these_energies": {"favours_the_defect": "most", "chemical_potentials_from_elements_at_0_K_eV": {"C": 0.0, "O": -3.07}, "in_equilibrium_with": ["elemental Bi", "elemental C", "solid Bi₂P₄O₁₃ from the Materials Project"]}, "unpaired_electrons": {"+4": 0, "0": 0, "-1": 1, "-2": 0}}, "structure": {"cell": {"a": 6.486, "b": 6.966, "c": 8.172, "beta": 126.43}, "sites": [["Bi", "4e", 0.1979, 0.1429, 0.2858], ["P", "4e", 0.315, 0.6623, 0.2018], ["O", "4e", 0.1418, 0.6577, 0.6233], ["O", "4e", 0.1814, 0.5067, 0.2393], ["O", "4e", 0.3542, 0.6014, 0.0376], ["O", "4e", 0.4072, 0.2042, 0.1155]], "relaxed_in": "r²SCAN", "starting_structure": "a calculated one from the Materials Project"}, "ground_state": {"method": "r²SCAN", "program": "our DFT code", "energy_above_hull_meV_per_atom": 0, "magnetic_order": "none"}, "notes_on_the_results": {"notes": ["Charges from +4 to −2 were calculated, in a supercell of 72 atoms whose images lie 9.5 Å apart. There, at one mean-value k-point, away from Γ, VASP relaxed 23 defect structures with PBEsol, and then, with r²SCAN, the best at each charge that the defect held. A relaxation stops, often at its first step in the second functional, once it is predicted to gain under 4 meV more in the first or 8 meV in the second, and that gain is counted. One that runs out of steps may have up to 50 meV left. The size correction (after Kumagai and Oba) uses a static permittivity of 21 to 72 by axis. Of three sites it is on the one that is lowest at a charge of −2, by 0.51 and 0.60 eV in PBEsol. Its other charges were started only there, and on another site its levels may differ. Of the four sites that O has, only three were calculated.", "Aligned by the mean electrostatic potential, HSE06's valence-band top lies 0.70 eV below r²SCAN's, and its conduction-band bottom 0.23 eV above r²SCAN's, whose gap is 4.40 eV with the supercell's settings. These values leave out spin–orbit coupling, which narrows the ground state's gap by 0.70 eV. Unless it is said below, a deep level stays put while those edges move, so its depth changes by that edge's shift.", "The formation energies and levels are from single points in our DFT code with r²SCAN, at the same k-point, on the structures that VASP relaxed: the perfect cell's and the defect's at charges of +4, +3, +2, +1, 0, −1 and −2. The elements' energies are our DFT code's too, as the chemical potentials are. The structures, the spins, the orbitals that decide which states count and the relaxation that follows a capture are VASP's. So are r²SCAN's own gap and band edges above, and the energy by which the perfect crystal traps a carrier, which therefore compares only roughly with the energies here.", "The level (+4/0) takes more than one electron at once, but a charge between may be stable, so a negative U isn't shown.", "At a charge of −2, it has 1 P at 1.69 Å and 2 Bi at 2.24 to 2.29 Å, where O had 1 P at 1.57 Å and 2 Bi at 2.38 Å, and lies 0.4 Å off the site. At a charge of −1, with one unpaired electron and 67% of the atoms' spin on one C, it has 1 P at 1.71 Å and 2 Bi at 2.25 Å, where O had 1 P at 1.57 Å and 2 Bi at 2.38 Å. At a charge of 0, it has 1 O at 1.51 Å and 1 P at 1.77 Å, where O had 1 P at 1.57 Å, and lies 0.8 Å off the site. At a charge of +4, it has 2 O at 1.22 to 1.33 Å, where O had 1 P at 1.57 Å (of which 1 P is now 1.80 Å away), and lies 1.3 Å off the site, and one P atom has moved 1.1 Å off its site.", "At a charge of +2 it or the atoms near it can rearrange, but the best such structure that was found didn't come out stable: it has 1 O at 1.32 Å, where O had 1 P at 1.57 Å (of which 1 P is now 1.78 Å away), and lies 1.0 Å off the site, and one O atom has moved 0.9 Å towards the defect's site.", "O₂ is taken as no richer than at 1000 K and 1 bar, and all else is at 0 K. With the Fermi level near enough to the valence-band top, or less than 0.48 eV below the conduction-band bottom, its energy is below zero, so it would form until it had pushed the Fermi level back.", "The charge −1 is stable by only 0.01 eV, which is within this method's error, so it may not be stable at all. No charge more positive than +4 was calculated, though it may reach one, so a level may be missing, and the formation energy too high. Only the nearest neighbours are listed, so longer bonds may be left out. In such a compound of Bi, HSE06's gap may be too wide as well as too narrow, and the levels' depths err with it. The edges' error also passes into the formation energies of charged states, and of those with a shallow or localised carrier.", "With two or more holes, this defect may have a lower structure than the search found, since the atoms around it can then bond or move in more ways than were tried. So the values that this is likeliest to change aren't given, and the others are for the structures that were found.", "The remaining notes are on the crystal's structure and ground state.", "Without spin–orbit coupling, a wide gap in r²SCAN of an oxide of Bi is typically within about 10% of the measured edge of absorption."]}, "run_times": {"this_property": ["Our DFT code, r²SCAN single point, 9 runs: from 11 s (24 atoms, 36 k-points) to 58 s (72 atoms, 1 k-point, spin-polarised, charged cell) on 4 vCPUs, summing to 4.6 min.", "Our DFT code, HSE06 single point with band energies (24 atoms, 3×3×3 k-mesh, bands at 4 k-points): 81 s on 16 vCPUs (Intel Xeon).", "Our DFT code, r²SCAN single point with band energies (24 atoms, 72 k-points, bands at 4 k-points): 9 s on 16 vCPUs (Intel Xeon).", "Our DFT code, r²SCAN DFPT Γ-point phonons, permittivity and Born charges with their ground state (24 atoms, 36 k-points, further k-points of its own for the field's response): 58 s on 16 vCPUs (AMD EPYC).", "pydefect, finite-size charge corrections, 27 runs: 2 to 5 s each on 4 vCPUs, summing to 78 s.", "Its runs, timed or not, include those on the perfect crystal, and any on an element, but not those behind its hull of competing phases."]}}